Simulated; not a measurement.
{"series": "Atoms on a site of Mo, in monolayer MoSi₂N₄", "what_changes": "what is put in", "about": "These values are gathered from the members' own records, and the series may have further members that aren't given here. A pair of members is compared in the methods that have both. The methods disagree on it if two put it in opposite orders, each by more than any stated margin, and it's otherwise too close to tell if one is within that margin. Signs are counted likewise. A percentage is null where the mean size is within the margin. Agreement between methods doesn't show that they're right.", "quantities": [{"quantity": "the neutral defect's formation energy, with every element from its own phase, in eV", "methods_and_checks": ["Plane-wave DFT, of single defects or pairs in free-standing monolayers, in cells of 72 to 252 sites at Γ, with no spin–orbit coupling. Each charge's lowest shape and spin was searched for, and charged cells are corrected to a lone defect. HSE06, r²SCAN+rVV10 and rev-vdW-DF2 are relaxed on their own lattices. The screened hybrid, whose exact exchange follows the sheet's screening, is a single point on HSE06's structure. X_Y is X on a site of Y, v a vacancy, ad an adatom and i an interstitial. The levels missed their lab check, by about 15% of the gap against 12 that were measured on substrates, and ordered those no better than chance. HSE06's type of doping was right in 24 of 26 cases. No formation energy was checked against a measurement."], "members": [{"member": "v_Mo", "HSE06": 9.01, "r²SCAN+rVV10": 8.49, "rev-vdW-DF2": 8.17}, {"member": "N_Mo", "HSE06": 10.91, "r²SCAN+rVV10": 10.26, "rev-vdW-DF2": 9.88}, {"member": "Si_Mo", "HSE06": 4.36, "r²SCAN+rVV10": 4.32, "rev-vdW-DF2": 4.24}, {"member": "Ti_Mo", "HSE06": -0.17, "r²SCAN+rVV10": -0.37, "rev-vdW-DF2": -0.32}, {"member": "V_Mo", "note": "Its reservoir is a metal that HSE06 suits poorly.", "HSE06": -0.05, "r²SCAN+rVV10": -0.08, "rev-vdW-DF2": -0.01}, {"member": "Cr_Mo", "note": "Its reservoir is a metal that HSE06 suits poorly.", "HSE06": 1.95, "r²SCAN+rVV10": 1.06, "rev-vdW-DF2": 0.78}, {"member": "Nb_Mo", "HSE06": -0.26, "r²SCAN+rVV10": -0.32, "rev-vdW-DF2": -0.29}, {"member": "Ta_Mo", "HSE06": -0.44, "r²SCAN+rVV10": -0.55, "rev-vdW-DF2": -0.47}, {"member": "W_Mo", "HSE06": -0.12, "r²SCAN+rVV10": -0.09, "rev-vdW-DF2": -0.1}, {"member": "Re_Mo", "note": "Its reservoir is a metal that HSE06 suits poorly. A carrier spreads over the cell, so this value depends on the cell's size. In r²SCAN+rVV10 it moves by +0.24 eV from Γ to the zone's boundary.", "HSE06": 2.16, "r²SCAN+rVV10": 2.21, "rev-vdW-DF2": 2.16}], "agreement": {"margin": 0.1, "all methods": {"on_each_member's_sign": {"agree": 8, "disagree": 0, "too_close_to_tell": 2}, "on_each_pair's_order": {"agree": 42, "disagree": 0, "too_close_to_tell": 3}}, "r²SCAN+rVV10 against HSE06": {"on_each_member's_sign": {"agree": 8, "disagree": 0, "too_close_to_tell": 2}, "on_each_pair's_order": {"agree": 42, "disagree": 0, "too_close_to_tell": 3}, "mean_difference": -0.242, "mean_absolute_difference_as_percent_of_the_mean_size": 8.8, "mean_absolute_difference_in_changes_between_members_as_percent_of_their_mean_size": 8.2}, "rev-vdW-DF2 against HSE06": {"on_each_member's_sign": {"agree": 8, "disagree": 0, "too_close_to_tell": 2}, "on_each_pair's_order": {"agree": 42, "disagree": 0, "too_close_to_tell": 3}, "mean_difference": -0.331, "mean_absolute_difference_as_percent_of_the_mean_size": 11.7, "mean_absolute_difference_in_changes_between_members_as_percent_of_their_mean_size": 11.5}}}, {"quantity": "the (+1/0) level, in eV above the middle of each method's own gap", "methods_and_checks": ["Plane-wave DFT, of single defects or pairs in free-standing monolayers, in cells of 72 to 252 sites at Γ, with no spin–orbit coupling. Each charge's lowest shape and spin was searched for, and charged cells are corrected to a lone defect. HSE06, r²SCAN+rVV10 and rev-vdW-DF2 are relaxed on their own lattices. The screened hybrid, whose exact exchange follows the sheet's screening, is a single point on HSE06's structure. X_Y is X on a site of Y, v a vacancy, ad an adatom and i an interstitial. The levels missed their lab check, by about 15% of the gap against 12 that were measured on substrates, and ordered those no better than chance. HSE06's type of doping was right in 24 of 26 cases. No formation energy was checked against a measurement."], "members": [{"member": "v_Mo", "note": "No such level was found in or near the gap."}, {"member": "N_Mo", "note": "HSE06's gap is 2.28 eV.", "HSE06": -0.82, "screened hybrid": -0.85, "r²SCAN+rVV10": -0.9, "rev-vdW-DF2": -0.88}, {"member": "Si_Mo", "note": "HSE06's gap is 2.28 eV.", "HSE06": -1.01, "screened hybrid": -1.01, "r²SCAN+rVV10": -1.06, "rev-vdW-DF2": -1.13}, {"member": "Ti_Mo", "note": "HSE06's gap is 2.28 eV.", "HSE06": -1.42, "screened hybrid": -1.41}, {"member": "V_Mo", "note": "HSE06's gap is 2.28 eV. The defect overlaps its images, so this value depends on the cell's size. At the charge +1 the carrier is lower when spread over the cell in HSE06, where a higher state that holds it is counted.", "HSE06": -1.43, "screened hybrid": -1.36}, {"member": "Cr_Mo", "note": "HSE06's gap is 2.28 eV.", "HSE06": -1.28, "screened hybrid": -1.29}, {"member": "Nb_Mo", "note": "HSE06's gap is 2.28 eV. The defect overlaps its images, so this value depends on the cell's size.", "HSE06": -1.31, "screened hybrid": -1.29}, {"member": "Ta_Mo", "note": "HSE06's gap is 2.28 eV. The defect overlaps its images, so this value depends on the cell's size.", "HSE06": -1.31, "screened hybrid": -1.29}, {"member": "W_Mo", "note": "No such level was found in or near the gap."}, {"member": "Re_Mo", "note": "HSE06's gap is 2.28 eV. A carrier spreads over the cell, so this is a shallow, band-like level whose depth is mostly set by the cell's size, above all in the screened hybrid. In r²SCAN+rVV10 it moves by +0.24 eV from Γ to the zone's boundary.", "HSE06": 0.59, "screened hybrid": 0.6, "r²SCAN+rVV10": 0.48, "rev-vdW-DF2": 0.43}], "agreement": {"margin": 0.1, "all methods": {"on_each_member's_sign": {"agree": 8, "disagree": 0}, "on_each_pair's_order": {"agree": 21, "disagree": 0, "too_close_to_tell": 7}}, "screened hybrid against HSE06": {"on_each_member's_sign": {"agree": 8, "disagree": 0}, "on_each_pair's_order": {"agree": 21, "disagree": 0, "too_close_to_tell": 7}, "mean_difference": 0.0112, "mean_absolute_difference_as_percent_of_the_mean_size": 1.9, "mean_absolute_difference_in_changes_between_members_as_percent_of_their_mean_size": 5.0}, "r²SCAN+rVV10 against HSE06": {"on_each_member's_sign": {"agree": 3, "disagree": 0}, "on_each_pair's_order": {"agree": 3, "disagree": 0}, "mean_difference": -0.08, "mean_absolute_difference_as_percent_of_the_mean_size": 9.9, "mean_absolute_difference_in_changes_between_members_as_percent_of_their_mean_size": 3.7}, "rev-vdW-DF2 against HSE06": {"on_each_member's_sign": {"agree": 3, "disagree": 0}, "on_each_pair's_order": {"agree": 3, "disagree": 0}, "mean_difference": -0.113, "mean_absolute_difference_as_percent_of_the_mean_size": 14.0, "mean_absolute_difference_in_changes_between_members_as_percent_of_their_mean_size": 6.2}}}, {"quantity": "the (0/-1) level, in eV above the middle of each method's own gap", "methods_and_checks": ["Plane-wave DFT, of single defects or pairs in free-standing monolayers, in cells of 72 to 252 sites at Γ, with no spin–orbit coupling. Each charge's lowest shape and spin was searched for, and charged cells are corrected to a lone defect. HSE06, r²SCAN+rVV10 and rev-vdW-DF2 are relaxed on their own lattices. The screened hybrid, whose exact exchange follows the sheet's screening, is a single point on HSE06's structure. X_Y is X on a site of Y, v a vacancy, ad an adatom and i an interstitial. The levels missed their lab check, by about 15% of the gap against 12 that were measured on substrates, and ordered those no better than chance. HSE06's type of doping was right in 24 of 26 cases. No formation energy was checked against a measurement."], "members": [{"member": "v_Mo", "note": "HSE06's gap is 2.28 eV.", "HSE06": 0.05, "screened hybrid": 0.03, "r²SCAN+rVV10": 0.0, "rev-vdW-DF2": 0.04}, {"member": "N_Mo", "note": "HSE06's gap is 2.28 eV. At the charge -1, r²SCAN+rVV10 has another shape or spin than HSE06, and rev-vdW-DF2 starts from that.", "HSE06": 0.09, "screened hybrid": 0.18, "r²SCAN+rVV10": 0.11, "rev-vdW-DF2": 0.05}, {"member": "Si_Mo", "note": "HSE06's gap is 2.28 eV.", "HSE06": -0.12, "screened hybrid": -0.1, "r²SCAN+rVV10": -0.18, "rev-vdW-DF2": -0.19}, {"member": "Ti_Mo", "note": "HSE06's gap is 2.28 eV.", "HSE06": -0.35, "screened hybrid": -0.36, "r²SCAN+rVV10": -0.33, "rev-vdW-DF2": -0.26}, {"member": "V_Mo", "note": "HSE06's gap is 2.28 eV.", "HSE06": -0.41, "screened hybrid": -0.43, "r²SCAN+rVV10": -0.43, "rev-vdW-DF2": -0.4}, {"member": "Cr_Mo", "note": "HSE06's gap is 2.28 eV.", "HSE06": 0.82, "screened hybrid": 0.92, "r²SCAN+rVV10": 0.97, "rev-vdW-DF2": 1.02}, {"member": "Nb_Mo", "note": "HSE06's gap is 2.28 eV.", "HSE06": -0.58, "screened hybrid": -0.56, "r²SCAN+rVV10": -0.5, "rev-vdW-DF2": -0.44}, {"member": "Ta_Mo", "note": "HSE06's gap is 2.28 eV.", "HSE06": -0.56, "screened hybrid": -0.54, "r²SCAN+rVV10": -0.48, "rev-vdW-DF2": -0.43}, {"member": "W_Mo", "note": "No such level was found in or near the gap."}, {"member": "Re_Mo", "note": "No such level was found in or near the gap."}], "agreement": {"margin": 0.1, "all methods": {"on_each_member's_sign": {"agree": 5, "disagree": 0, "too_close_to_tell": 3}, "on_each_pair's_order": {"agree": 22, "disagree": 0, "too_close_to_tell": 6}}, "screened hybrid against HSE06": {"on_each_member's_sign": {"agree": 5, "disagree": 0, "too_close_to_tell": 3}, "on_each_pair's_order": {"agree": 25, "disagree": 0, "too_close_to_tell": 3}, "mean_difference": 0.025, "mean_absolute_difference_as_percent_of_the_mean_size": 10.1, "mean_absolute_difference_in_changes_between_members_as_percent_of_their_mean_size": 10.1}, "r²SCAN+rVV10 against HSE06": {"on_each_member's_sign": {"agree": 6, "disagree": 0, "too_close_to_tell": 2}, "on_each_pair's_order": {"agree": 23, "disagree": 0, "too_close_to_tell": 5}, "mean_difference": 0.0275, "mean_absolute_difference_as_percent_of_the_mean_size": 16.1, "mean_absolute_difference_in_changes_between_members_as_percent_of_their_mean_size": 16.5}, "rev-vdW-DF2 against HSE06": {"on_each_member's_sign": {"agree": 6, "disagree": 0, "too_close_to_tell": 2}, "on_each_pair's_order": {"agree": 22, "disagree": 0, "too_close_to_tell": 6}, "mean_difference": 0.0563, "mean_absolute_difference_as_percent_of_the_mean_size": 23.2, "mean_absolute_difference_in_changes_between_members_as_percent_of_their_mean_size": 22.4}}}]}